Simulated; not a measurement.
{"series": "Selective deposition: a molecule's loss from a layer of hexyne [3-hexyne] on hydroxylated monoclinic ZrO₂(-111), with 4.5 bridging OH per nm², by each co-reactant", "what_changes": "the co-reactant", "about": "These values are gathered from the members' own records, and the series may have further members that aren't given here. A pair of members is compared in the methods that have both. The methods disagree on it if two put it in opposite orders, each by more than any stated margin, and it's otherwise too close to tell if one is within that margin. Signs are counted likewise. A percentage is null where the mean size is within the margin. Agreement between methods doesn't show that they're right.", "quantities": [{"quantity": "the energy of the fastest reaction's top, from the reactants, in eV", "methods_and_checks": ["Each member is the first loss from one small, full layer, of a molecule from its better-held half (or of the nearest pairs, for a disulfide). A molecule's going back as it came is left out of the losses by heat. Which sorts were searched depends on what lies near those molecules, such as a proton of the face's, so a difference between members may be their packings' doing. A lower path, or another reaction altogether, may exist. Plane-wave PAW DFT on slabs in the DFT code. Learned potentials proposed the structures, r²SCAN+rVV10 converged them, and any other method is a single point on those. Energies have no zero-point terms. The fastest of the searched reactions is taken for each member, by transition-state theory at 250 °C and 10 Pa, so its sort can change along the series. No rate can exceed the gas's collisions with a site. A star marks what is bound to the surface, and an amorphous face is one small patch, whose sites may not be typical. A product can fall back until its by-product leaves, or until a further step uses it up, which is assumed to take a second. An H atom that splits off an arriving molecule on a metal is assumed not to return. This method's transition states missed our check against measurements: r²SCAN+rVV10 put 18 of 19, mostly of small molecules on silicon and metals, lower against the gas than experiments do, and was off by 0.38 eV on average (76% of their mean size, or 3.7 decades in a rate at 250 °C), and rev-vdW-DF2 by 0.30 eV (59%). A second check judged r²SCAN+rVV10's mean errors by pass marks that we fixed beforehand. Its measurements are mostly of small molecules, and its desorptions mostly of weakly bound ones, near 200 K. The 55 free-energy barriers to desorption from metals were 22% off, mostly too high, which passes, but is no better than guessing one value for all (rev-vdW-DF2 was 30% off, mostly too low, and misses). Without Au and Ag r²SCAN+rVV10's error is 32%, which would miss. The 31 on bare oxides and graphite were 18% off, which passes (rev-vdW-DF2 was 29% off, and misses). The 20 prefactors of desorption were 1.5 decades off, mostly too high, which only just passes, but is no better than guessing one value for all. The 16 free-energy barriers to a first reaction on metals were 26% off, mostly too low, which misses (rev-vdW-DF2 was 26% off, mostly too low, and misses). The 14 free-energy barriers to a layer's decomposition on metals were 51% off, mostly too high, which misses, and is no better than guessing one value for all (rev-vdW-DF2 was 50% off, and misses). The worst was four times too high, in a perfect layer that left its fragments no free site, and 3 more layers gave no value. The 10 chances that a precursor reacts at a collision were 4.2 decades off, too high in 8, which misses, and is no better than guessing one value for all (rev-vdW-DF2 was 4.0 decades off, too high in 8, and misses). About half of those references are our estimates from the dose that saturates a face, whereas the calculation is for its best site. The 12 chances that H₂ or CH₄ reacts at a collision with a metal were 1.6 decades off, too high in 12, which passes (rev-vdW-DF2 was 1.0 decades off, too high in 10, and passes). The 43 full layers' densities were 27% off, which misses. On metals the outcome was right for 42 of 43 molecules that react on heating, and 18 of 27 that leave whole, which misses. Another 5 of its slowest cases hadn't ended. No rate was checked for a precursor of Mo, Ru or Hf, on a native oxide, or for any precursor on a layer. These are calculated steps on ideal slabs, and no forecast of whether or where a film grows, even where the methods agree. A rule that we built on such steps called 22 of 50 published cases of selective deposition rightly (44%), where always saying “no selectivity” gets 25."], "members": [{"member": "H₂ [hydrogen]", "note": "C₆H₁₁O* + H₂ → C₆H₁₂O + H*. A stretch of its way has no located saddle, and a higher one may lie there. In r²SCAN+rVV10 its products lie 0.91 eV above that top, which can matter more to its rate. The C₆H₁₂O that leaves is the enol. The ketone wasn't searched, and may leave sooner.", "r²SCAN+rVV10": 1.25, "rev-vdW-DF2": 1.23, "optB88-vdW": 1.24, "HSE06-D3(BJ)": 1.18, "ωB97M-V": 1.38}, {"member": "H₂O [water]", "note": "C₆H₁₁O* + H₂O → C₆H₁₂O + OH*. In r²SCAN+rVV10 its products lie 0.47 eV above that top, which can matter more to its rate. The C₆H₁₂O that leaves is the enol. The ketone wasn't searched, and may leave sooner. ", "r²SCAN+rVV10": 0.27, "rev-vdW-DF2": 0.37, "optB88-vdW": 0.32, "HSE06-D3(BJ)": 0.4, "ωB97M-V": 0.34}], "agreement": {"margin": 0.03, "all methods": {"on_each_member's_sign": {"agree": 2, "disagree": 0}, "on_each_pair's_order": {"agree": 1, "disagree": 0}}, "rev-vdW-DF2 against r²SCAN+rVV10": {"on_each_member's_sign": {"agree": 2, "disagree": 0}, "on_each_pair's_order": {"agree": 1, "disagree": 0}, "mean_difference": 0.04, "mean_absolute_difference_as_percent_of_the_mean_size": 7.9, "mean_absolute_difference_in_changes_between_members_as_percent_of_their_mean_size": 12.2}, "optB88-vdW against r²SCAN+rVV10": {"on_each_member's_sign": {"agree": 2, "disagree": 0}, "on_each_pair's_order": {"agree": 1, "disagree": 0}, "mean_difference": 0.02, "mean_absolute_difference_as_percent_of_the_mean_size": 3.9, "mean_absolute_difference_in_changes_between_members_as_percent_of_their_mean_size": 6.1}, "HSE06-D3(BJ) against r²SCAN+rVV10": {"on_each_member's_sign": {"agree": 2, "disagree": 0}, "on_each_pair's_order": {"agree": 1, "disagree": 0}, "mean_difference": 0.03, "mean_absolute_difference_as_percent_of_the_mean_size": 13.2, "mean_absolute_difference_in_changes_between_members_as_percent_of_their_mean_size": 20.4}, "ωB97M-V against r²SCAN+rVV10": {"on_each_member's_sign": {"agree": 2, "disagree": 0}, "on_each_pair's_order": {"agree": 1, "disagree": 0}, "mean_difference": 0.1, "mean_absolute_difference_as_percent_of_the_mean_size": 13.2, "mean_absolute_difference_in_changes_between_members_as_percent_of_their_mean_size": 6.1}}}, {"quantity": "the fastest reaction's barrier from the bound molecule, in eV", "methods_and_checks": ["Each member is the first loss from one small, full layer, of a molecule from its better-held half (or of the nearest pairs, for a disulfide). A molecule's going back as it came is left out of the losses by heat. Which sorts were searched depends on what lies near those molecules, such as a proton of the face's, so a difference between members may be their packings' doing. A lower path, or another reaction altogether, may exist. Plane-wave PAW DFT on slabs in the DFT code. Learned potentials proposed the structures, r²SCAN+rVV10 converged them, and any other method is a single point on those. Energies have no zero-point terms. The fastest of the searched reactions is taken for each member, by transition-state theory at 250 °C and 10 Pa, so its sort can change along the series. No rate can exceed the gas's collisions with a site. A star marks what is bound to the surface, and an amorphous face is one small patch, whose sites may not be typical. A product can fall back until its by-product leaves, or until a further step uses it up, which is assumed to take a second. An H atom that splits off an arriving molecule on a metal is assumed not to return. This method's transition states missed our check against measurements: r²SCAN+rVV10 put 18 of 19, mostly of small molecules on silicon and metals, lower against the gas than experiments do, and was off by 0.38 eV on average (76% of their mean size, or 3.7 decades in a rate at 250 °C), and rev-vdW-DF2 by 0.30 eV (59%). A second check judged r²SCAN+rVV10's mean errors by pass marks that we fixed beforehand. Its measurements are mostly of small molecules, and its desorptions mostly of weakly bound ones, near 200 K. The 55 free-energy barriers to desorption from metals were 22% off, mostly too high, which passes, but is no better than guessing one value for all (rev-vdW-DF2 was 30% off, mostly too low, and misses). Without Au and Ag r²SCAN+rVV10's error is 32%, which would miss. The 31 on bare oxides and graphite were 18% off, which passes (rev-vdW-DF2 was 29% off, and misses). The 20 prefactors of desorption were 1.5 decades off, mostly too high, which only just passes, but is no better than guessing one value for all. The 16 free-energy barriers to a first reaction on metals were 26% off, mostly too low, which misses (rev-vdW-DF2 was 26% off, mostly too low, and misses). The 14 free-energy barriers to a layer's decomposition on metals were 51% off, mostly too high, which misses, and is no better than guessing one value for all (rev-vdW-DF2 was 50% off, and misses). The worst was four times too high, in a perfect layer that left its fragments no free site, and 3 more layers gave no value. The 10 chances that a precursor reacts at a collision were 4.2 decades off, too high in 8, which misses, and is no better than guessing one value for all (rev-vdW-DF2 was 4.0 decades off, too high in 8, and misses). About half of those references are our estimates from the dose that saturates a face, whereas the calculation is for its best site. The 12 chances that H₂ or CH₄ reacts at a collision with a metal were 1.6 decades off, too high in 12, which passes (rev-vdW-DF2 was 1.0 decades off, too high in 10, and passes). The 43 full layers' densities were 27% off, which misses. On metals the outcome was right for 42 of 43 molecules that react on heating, and 18 of 27 that leave whole, which misses. Another 5 of its slowest cases hadn't ended. No rate was checked for a precursor of Mo, Ru or Hf, on a native oxide, or for any precursor on a layer. These are calculated steps on ideal slabs, and no forecast of whether or where a film grows, even where the methods agree. A rule that we built on such steps called 22 of 50 published cases of selective deposition rightly (44%), where always saying “no selectivity” gets 25."], "members": [{"member": "H₂ [hydrogen]", "note": "C₆H₁₁O* + H₂ → C₆H₁₂O + H*. A stretch of its way has no located saddle, and a higher one may lie there. In r²SCAN+rVV10 its products lie 0.91 eV above that top, which can matter more to its rate. The C₆H₁₂O that leaves is the enol. The ketone wasn't searched, and may leave sooner.", "r²SCAN+rVV10": 1.33, "rev-vdW-DF2": 1.25, "optB88-vdW": 1.31, "HSE06-D3(BJ)": 1.25, "ωB97M-V": 1.47}, {"member": "H₂O [water]", "note": "C₆H₁₁O* + H₂O → C₆H₁₂O + OH*. In r²SCAN+rVV10 its products lie 0.47 eV above that top, which can matter more to its rate. The C₆H₁₂O that leaves is the enol. The ketone wasn't searched, and may leave sooner. ", "r²SCAN+rVV10": 1.52, "rev-vdW-DF2": 1.47, "optB88-vdW": 1.5, "HSE06-D3(BJ)": 1.59, "ωB97M-V": 1.57}], "agreement": {"margin": 0.03, "all methods": {"on_each_member's_sign": {"agree": 2, "disagree": 0}, "on_each_pair's_order": {"agree": 1, "disagree": 0}}, "rev-vdW-DF2 against r²SCAN+rVV10": {"on_each_member's_sign": {"agree": 2, "disagree": 0}, "on_each_pair's_order": {"agree": 1, "disagree": 0}, "mean_difference": -0.065, "mean_absolute_difference_as_percent_of_the_mean_size": 4.6, "mean_absolute_difference_in_changes_between_members_as_percent_of_their_mean_size": 15.8}, "optB88-vdW against r²SCAN+rVV10": {"on_each_member's_sign": {"agree": 2, "disagree": 0}, "on_each_pair's_order": {"agree": 1, "disagree": 0}, "mean_difference": -0.02, "mean_absolute_difference_as_percent_of_the_mean_size": 1.4, "mean_absolute_difference_in_changes_between_members_as_percent_of_their_mean_size": 0.0}, "HSE06-D3(BJ) against r²SCAN+rVV10": {"on_each_member's_sign": {"agree": 2, "disagree": 0}, "on_each_pair's_order": {"agree": 1, "disagree": 0}, "mean_difference": -0.005, "mean_absolute_difference_as_percent_of_the_mean_size": 5.3, "mean_absolute_difference_in_changes_between_members_as_percent_of_their_mean_size": 78.9}, "ωB97M-V against r²SCAN+rVV10": {"on_each_member's_sign": {"agree": 2, "disagree": 0}, "on_each_pair's_order": {"agree": 1, "disagree": 0}, "mean_difference": 0.095, "mean_absolute_difference_as_percent_of_the_mean_size": 6.7, "mean_absolute_difference_in_changes_between_members_as_percent_of_their_mean_size": 47.4}}}, {"quantity": "the fastest reaction's effective free-energy barrier G at 250 °C and 10 Pa, in eV, such that its rate for a site is (kT/h) exp(−G/kT)", "methods_and_checks": ["Each member is the first loss from one small, full layer, of a molecule from its better-held half (or of the nearest pairs, for a disulfide). A molecule's going back as it came is left out of the losses by heat. Which sorts were searched depends on what lies near those molecules, such as a proton of the face's, so a difference between members may be their packings' doing. A lower path, or another reaction altogether, may exist. Plane-wave PAW DFT on slabs in the DFT code. Learned potentials proposed the structures, r²SCAN+rVV10 converged them, and any other method is a single point on those. Energies have no zero-point terms. The fastest of the searched reactions is taken for each member, by transition-state theory at 250 °C and 10 Pa, so its sort can change along the series. No rate can exceed the gas's collisions with a site. A star marks what is bound to the surface, and an amorphous face is one small patch, whose sites may not be typical. A product can fall back until its by-product leaves, or until a further step uses it up, which is assumed to take a second. An H atom that splits off an arriving molecule on a metal is assumed not to return. This method's transition states missed our check against measurements: r²SCAN+rVV10 put 18 of 19, mostly of small molecules on silicon and metals, lower against the gas than experiments do, and was off by 0.38 eV on average (76% of their mean size, or 3.7 decades in a rate at 250 °C), and rev-vdW-DF2 by 0.30 eV (59%). A second check judged r²SCAN+rVV10's mean errors by pass marks that we fixed beforehand. Its measurements are mostly of small molecules, and its desorptions mostly of weakly bound ones, near 200 K. The 55 free-energy barriers to desorption from metals were 22% off, mostly too high, which passes, but is no better than guessing one value for all (rev-vdW-DF2 was 30% off, mostly too low, and misses). Without Au and Ag r²SCAN+rVV10's error is 32%, which would miss. The 31 on bare oxides and graphite were 18% off, which passes (rev-vdW-DF2 was 29% off, and misses). The 20 prefactors of desorption were 1.5 decades off, mostly too high, which only just passes, but is no better than guessing one value for all. The 16 free-energy barriers to a first reaction on metals were 26% off, mostly too low, which misses (rev-vdW-DF2 was 26% off, mostly too low, and misses). The 14 free-energy barriers to a layer's decomposition on metals were 51% off, mostly too high, which misses, and is no better than guessing one value for all (rev-vdW-DF2 was 50% off, and misses). The worst was four times too high, in a perfect layer that left its fragments no free site, and 3 more layers gave no value. The 10 chances that a precursor reacts at a collision were 4.2 decades off, too high in 8, which misses, and is no better than guessing one value for all (rev-vdW-DF2 was 4.0 decades off, too high in 8, and misses). About half of those references are our estimates from the dose that saturates a face, whereas the calculation is for its best site. The 12 chances that H₂ or CH₄ reacts at a collision with a metal were 1.6 decades off, too high in 12, which passes (rev-vdW-DF2 was 1.0 decades off, too high in 10, and passes). The 43 full layers' densities were 27% off, which misses. On metals the outcome was right for 42 of 43 molecules that react on heating, and 18 of 27 that leave whole, which misses. Another 5 of its slowest cases hadn't ended. No rate was checked for a precursor of Mo, Ru or Hf, on a native oxide, or for any precursor on a layer. These are calculated steps on ideal slabs, and no forecast of whether or where a film grows, even where the methods agree. A rule that we built on such steps called 22 of 50 published cases of selective deposition rightly (44%), where always saying “no selectivity” gets 25."], "members": [{"member": "H₂ [hydrogen]", "note": "C₆H₁₁O* + H₂ → C₆H₁₂O + H*. A stretch of its way has no located saddle, and a higher one may lie there. In r²SCAN+rVV10 its products lie 0.91 eV above that top, which can matter more to its rate. In r²SCAN+rVV10 that rate is 10^-12.5 s⁻¹. The C₆H₁₂O that leaves is the enol. The ketone wasn't searched, and may leave sooner.", "r²SCAN+rVV10": 2.65, "rev-vdW-DF2": 2.45, "optB88-vdW": 2.75, "HSE06-D3(BJ)": 2.51, "ωB97M-V": 2.75}, {"member": "H₂O [water]", "note": "C₆H₁₁O* + H₂O → C₆H₁₂O + OH*. In r²SCAN+rVV10 its products lie 0.47 eV above that top, which can matter more to its rate. In r²SCAN+rVV10 that rate is 10^-2.9 s⁻¹. The C₆H₁₂O that leaves is the enol. The ketone wasn't searched, and may leave sooner. ", "r²SCAN+rVV10": 1.66, "rev-vdW-DF2": 1.75, "optB88-vdW": 1.7, "HSE06-D3(BJ)": 1.79, "ωB97M-V": 1.72}], "agreement": {"margin": 0.05, "all methods": {"on_each_member's_sign": {"agree": 2, "disagree": 0}, "on_each_pair's_order": {"agree": 1, "disagree": 0}}, "rev-vdW-DF2 against r²SCAN+rVV10": {"on_each_member's_sign": {"agree": 2, "disagree": 0}, "on_each_pair's_order": {"agree": 1, "disagree": 0}, "mean_difference": -0.055, "mean_absolute_difference_as_percent_of_the_mean_size": 6.7, "mean_absolute_difference_in_changes_between_members_as_percent_of_their_mean_size": 29.3}, "optB88-vdW against r²SCAN+rVV10": {"on_each_member's_sign": {"agree": 2, "disagree": 0}, "on_each_pair's_order": {"agree": 1, "disagree": 0}, "mean_difference": 0.07, "mean_absolute_difference_as_percent_of_the_mean_size": 3.2, "mean_absolute_difference_in_changes_between_members_as_percent_of_their_mean_size": 6.1}, "HSE06-D3(BJ) against r²SCAN+rVV10": {"on_each_member's_sign": {"agree": 2, "disagree": 0}, "on_each_pair's_order": {"agree": 1, "disagree": 0}, "mean_difference": -0.005, "mean_absolute_difference_as_percent_of_the_mean_size": 6.3, "mean_absolute_difference_in_changes_between_members_as_percent_of_their_mean_size": 27.3}, "ωB97M-V against r²SCAN+rVV10": {"on_each_member's_sign": {"agree": 2, "disagree": 0}, "on_each_pair's_order": {"agree": 1, "disagree": 0}, "mean_difference": 0.08, "mean_absolute_difference_as_percent_of_the_mean_size": 3.7, "mean_absolute_difference_in_changes_between_members_as_percent_of_their_mean_size": 4.0}}}]}